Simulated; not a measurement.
{"material": "amorphous Si₀.₈Sm₀.₂O₁.₉ on GaN", "family": "amorphous insulators on GaN and silicon carbide", "design": {"channel": "GaN", "host": "Si", "guest": "Sm", "share": 0.2, "nitrogen": 0}, "what": "one periodic stack of amorphous Si₀.₈Sm₀.₂O₁.₉ and GaN(0001), with two interfaces", "formula": "Ga120Sm8H18N120O85Si32", "method": "Quenched from the melt with the learned potential PET-MAD, and partly relaxed in r²SCAN (our DFT code) with the channel's inner planes held. The barriers use this stack's line-up, HSE06 edges for the channel, and dielectric-dependent PBE0 edges for the vibrating glass. The channel is two mirrored halves, whose backs are capped with hydrogen and face each other across a gap.", "check_against_measurements": {"summary": "Barriers for holes were compared with 18 photoemission values from three groups, mostly of simple oxides on GaN. A change of insulator within one group's values was 0.63 eV off, against 1.03 eV for predicting no change, but among the metal oxides alone it was hardly better than predicting no change. Barriers for electrons failed the same check (1.6 eV off, no better than no change), and oxynitrides, the interface's own dipole and the other properties are unchecked.", "properties": {"barrier for holes": {"bar": "missed, with an error in a change of 0.63 eV, where 0.5 was allowed and predicting no change gives 1.03", "least_change_taken_as_resolved": "0.65 eV"}}, "failed": {"barrier for electrons": "an error in a change of 1.63 eV, against a bar of 0.50 and 1.60 for predicting no change"}}, "known_limit": "Against 12 measured cases on GaN and SiC, ten of this method's conduction edges were within about 0.8 eV, as often high as low. MgO's was about 3 eV too low, and that of an oxide of Al and Ti 1.5 eV too high. So a change in the barrier for electrons between insulators was no better than predicting none. Where our DFT code holds a lanthanide's 4f shell in the core, it uses pslibrary's PAW files with an added f projector. That projector was set by agreement with VASP, so a repeat in VASP isn't wholly independent.", "caveats": ["The learned potential treated Sm as Y. DFT has Sm with its 4f shell in the core, so the edges leave out any 4f levels.", "By our own rule, a cell is partly crystallised if its cations' strongest Bragg peak is over half a perfect crystal's. Glassy ones have 0.15 to 0.4 of it, and some lie between.", "The hybrid's gaps of these glasses can miss those of real films by about 2 eV either way. Silica's is 9.9 eV against a measured 8.9 (Afanas'ev and Stesmans, 2000), and MgO's barriers on GaN are 2.3 eV for holes and 0.1 for electrons, against a measured 1.2 and 2.8 (Supardan and colleagues, 2019)."], "against_photoemission": "This very pair wasn't compared. In the check's SiO₂ on GaN, the barrier for holes is within 0.1 eV of the median of 2 series of measurements (whose values span 1.2 eV). This design may miss by another amount.", "quench_ps": 13.8, "partly_crystallised": false, "strongest_bragg_peak_of_the_cations": 0.17, "barriers_ev": {"electrons": 5.005, "holes": 0.033}, "r2scan_gap_at_one_k_point_ev": 0.025, "largest_force_left_ev_angstrom": 0.061, "structure_from_learned_potential": {"lattice_angstrom": [[9.567, 5.524, 0.0], [-9.567, 5.524, 0.0], [0.0, 0.0, 47.694]], "sites_fractional": [["Ga", 0.0056, 0.5054, 0.5823], ["Ga", 0.1773, 0.8405, 0.5868], ["Ga", 0.0041, 0.0014, 0.5864], ["Ga", 0.1692, 0.335, 0.5884], ["Ga", 0.3251, 0.6594, 0.5861], ["Ga", 0.3328, 0.1679, 0.587], ["Ga", 0.4981, 0.4985, 0.5868], ["Ga", 0.6693, 0.8392, 0.5859], ["Ga", 0.5117, 0.0077, 0.5869], ["Ga", 0.658, 0.3264, 0.587], ["Ga", 0.8324, 0.6739, 0.5885], ["Ga", 0.8445, 0.1737, 0.5898], ["N", 0.1662, 0.6731, 0.5721], ["N", 0.3442, 0.0037, 0.5743], ["N", 0.1653, 0.1687, 0.5734], ["N", 0.334, 0.4998, 0.5739], ["N", 0.497, 0.8316, 0.5763], ["N", 0.4973, 0.3336, 0.573], ["N", 0.6676, 0.6705, 0.575], ["N", 0.8349, 0.005, 0.5742], ["N", 0.6777, 0.1703, 0.5743], ["N", 0.8313, 0.502, 0.5787], ["N", 0.0057, 0.8306, 0.5747], ["N", 0.0043, 0.3395, 0.574], ["Ga", 0.1675, 0.6686, 0.5318], ["Ga", 0.3349, 0.0009, 0.5333], ["Ga", 0.1665, 0.1672, 0.5332], ["Ga", 0.3329, 0.4989, 0.5333], ["Ga", 0.4994, 0.8332, 0.5336], ["Ga", 0.4987, 0.3329, 0.5329], ["Ga", 0.6664, 0.6668, 0.5334], ["Ga", 0.834, 0.0016, 0.5334], ["Ga", 0.6689, 0.1669, 0.5335], ["Ga", 0.8319, 0.5001, 0.5335], ["Ga", 0.0011, 0.8331, 0.5334], ["Ga", 0.0005, 0.3322, 0.5331], ["N", 0.0, 0.5, 0.5204], ["N", 0.1667, 0.8333, 0.5204], ["N", 0.0, 0.0, 0.5204], ["N", 0.1667, 0.3333, 0.5204], ["N", 0.3333, 0.6667, 0.5204], ["N", 0.3333, 0.1667, 0.5204], ["N", 0.5, 0.5, 0.5204], ["N", 0.6667, 0.8333, 0.5204], ["N", 0.5, 0.0, 0.5204], ["N", 0.6667, 0.3333, 0.5204], ["N", 0.8333, 0.6667, 0.5204], ["N", 0.8333, 0.1667, 0.5204], ["Ga", 0.0, 0.5, 0.4794], ["Ga", 0.1667, 0.8333, 0.4794], ["Ga", 0.0, 0.0, 0.4794], ["Ga", 0.1667, 0.3333, 0.4794], ["Ga", 0.3333, 0.6667, 0.4794], ["Ga", 0.3333, 0.1667, 0.4794], ["Ga", 0.5, 0.5, 0.4794], ["Ga", 0.6667, 0.8333, 0.4794], ["Ga", 0.5, 0.0, 0.4794], ["Ga", 0.6667, 0.3333, 0.4794], ["Ga", 0.8333, 0.6667, 0.4794], ["Ga", 0.8333, 0.1667, 0.4794], ["N", 0.1667, 0.6667, 0.466], ["N", 0.3333, 1.0, 0.466], ["N", 0.1667, 0.1667, 0.466], ["N", 0.3333, 0.5, 0.466], ["N", 0.5, 0.8333, 0.466], ["N", 0.5, 0.3333, 0.466], ["N", 0.6667, 0.6667, 0.466], ["N", 0.8333, 1.0, 0.466], ["N", 0.6667, 0.1667, 0.466], ["N", 0.8333, 0.5, 0.466], ["N", 0.0, 0.8333, 0.466], ["N", 1.0, 0.3333, 0.466], ["Ga", 0.1667, 0.6667, 0.4249], ["Ga", 0.3333, 1.0, 0.4249], ["Ga", 0.1667, 0.1667, 0.4249], ["Ga", 0.3333, 0.5, 0.4249], ["Ga", 0.5, 0.8333, 0.4249], ["Ga", 0.5, 0.3333, 0.4249], ["Ga", 0.6667, 0.6667, 0.4249], ["Ga", 0.8333, 1.0, 0.4249], ["Ga", 0.6667, 0.1667, 0.4249], ["Ga", 0.8333, 0.5, 0.4249], ["Ga", 0.0, 0.8333, 0.4249], ["Ga", 1.0, 0.3333, 0.4249], ["N", 0.0, 0.5, 0.4115], ["N", 0.1667, 0.8333, 0.4115], ["N", 0.0, 0.0, 0.4115], ["N", 0.1667, 0.3333, 0.4115], ["N", 0.3333, 0.6667, 0.4115], ["N", 0.3333, 0.1667, 0.4115], ["N", 0.5, 0.5, 0.4115], ["N", 0.6667, 0.8333, 0.4115], ["N", 0.5, 0.0, 0.4115], ["N", 0.6667, 0.3333, 0.4115], ["N", 0.8333, 0.6667, 0.4115], ["N", 0.8333, 0.1667, 0.4115], ["Ga", 0.0, 0.5, 0.3705], ["Ga", 0.1667, 0.8333, 0.3705], ["Ga", 0.0, 0.0, 0.3705], ["Ga", 0.1667, 0.3333, 0.3705], ["Ga", 0.3333, 0.6667, 0.3705], ["Ga", 0.3333, 0.1667, 0.3705], ["Ga", 0.5, 0.5, 0.3705], ["Ga", 0.6667, 0.8333, 0.3705], ["Ga", 0.5, 0.0, 0.3705], ["Ga", 0.6667, 0.3333, 0.3705], ["Ga", 0.8333, 0.6667, 0.3705], ["Ga", 0.8333, 0.1667, 0.3705], ["N", 0.1667, 0.6667, 0.357], ["N", 0.3333, 1.0, 0.357], ["N", 0.1667, 0.1667, 0.357], ["N", 0.3333, 0.5, 0.357], ["N", 0.5, 0.8333, 0.357], ["N", 0.5, 0.3333, 0.357], ["N", 0.6667, 0.6667, 0.357], ["N", 0.8333, 1.0, 0.357], ["N", 0.6667, 0.1667, 0.357], ["N", 0.8333, 0.5, 0.357], ["N", 0.0, 0.8333, 0.357], ["N", 1.0, 0.3333, 0.357], ["H", 0.3333, 1.0, 0.3357], ["H", 0.1667, 0.1667, 0.3357], ["H", 0.3333, 0.5, 0.3357], ["H", 0.5, 0.8333, 0.3357], ["H", 0.6667, 0.6667, 0.3357], ["H", 0.6667, 0.1667, 0.3357], ["H", 0.8333, 0.5, 0.3357], ["H", 0.0, 0.8333, 0.3357], ["H", 1.0, 0.3333, 0.3357], ["Ga", 0.9994, 0.4999, 0.0057], ["Ga", 0.1652, 0.8343, 0.9969], ["Ga", 0.0046, 0.0025, 0.9983], ["Ga", 0.1675, 0.3337, 0.0002], ["Ga", 0.3367, 0.6692, 0.0056], ["Ga", 0.3351, 0.1683, 0.0004], ["Ga", 0.5038, 0.4995, 0.9991], ["Ga", 0.6681, 0.83, 0.9984], ["Ga", 0.5006, 0.0034, 0.001], ["Ga", 0.6637, 0.3332, 0.9987], ["Ga", 0.8347, 0.671, 0.9995], ["Ga", 0.8305, 0.167, 0.9985], ["N", 0.1679, 0.6668, 0.0135], ["N", 0.3308, 0.9988, 0.013], ["N", 0.1679, 0.1685, 0.0143], ["N", 0.3355, 0.5011, 0.0127], ["N", 0.5026, 0.8354, 0.0132], ["N", 0.5008, 0.3339, 0.0136], ["N", 0.6663, 0.6654, 0.0146], ["N", 0.8348, 0.0012, 0.0113], ["N", 0.6685, 0.1706, 0.0145], ["N", 0.8327, 0.5004, 0.0124], ["N", 0.0011, 0.8356, 0.013], ["N", 0.0001, 0.333, 0.0129], ["Ga", 0.167, 0.6685, 0.0555], ["Ga", 0.3326, 1.0, 0.054], ["Ga", 0.1666, 0.1658, 0.0545], ["Ga", 0.3343, 0.4987, 0.0547], ["Ga", 0.5027, 0.8353, 0.0549], ["Ga", 0.5002, 0.3333, 0.0543], ["Ga", 0.6666, 0.6666, 0.0544], ["Ga", 0.834, 1.0, 0.0532], ["Ga", 0.6675, 0.1679, 0.0545], ["Ga", 0.831, 0.4999, 0.0546], ["Ga", 0.0002, 0.8342, 0.0537], ["Ga", 0.9995, 0.3313, 0.0548], ["N", 0.0, 0.5, 0.0679], ["N", 0.1667, 0.8333, 0.0679], ["N", 0.0, 0.0, 0.0679], ["N", 0.1667, 0.3333, 0.0679], ["N", 0.3333, 0.6667, 0.0679], ["N", 0.3333, 0.1667, 0.0679], ["N", 0.5, 0.5, 0.0679], ["N", 0.6667, 0.8333, 0.0679], ["N", 0.5, 0.0, 0.0679], ["N", 0.6667, 0.3333, 0.0679], ["N", 0.8333, 0.6667, 0.0679], ["N", 0.8333, 0.1667, 0.0679], ["Ga", 0.0, 0.5, 0.1089], ["Ga", 0.1667, 0.8333, 0.1089], ["Ga", 0.0, 0.0, 0.1089], ["Ga", 0.1667, 0.3333, 0.1089], ["Ga", 0.3333, 0.6667, 0.1089], ["Ga", 0.3333, 0.1667, 0.1089], ["Ga", 0.5, 0.5, 0.1089], ["Ga", 0.6667, 0.8333, 0.1089], ["Ga", 0.5, 0.0, 0.1089], ["Ga", 0.6667, 0.3333, 0.1089], ["Ga", 0.8333, 0.6667, 0.1089], ["Ga", 0.8333, 0.1667, 0.1089], ["N", 0.1667, 0.6667, 0.1223], ["N", 0.3333, 1.0, 0.1223], ["N", 0.1667, 0.1667, 0.1223], ["N", 0.3333, 0.5, 0.1223], ["N", 0.5, 0.8333, 0.1223], ["N", 0.5, 0.3333, 0.1223], ["N", 0.6667, 0.6667, 0.1223], ["N", 0.8333, 1.0, 0.1223], ["N", 0.6667, 0.1667, 0.1223], ["N", 0.8333, 0.5, 0.1223], ["N", 0.0, 0.8333, 0.1223], ["N", 1.0, 0.3333, 0.1223], ["Ga", 0.1667, 0.6667, 0.1634], ["Ga", 0.3333, 1.0, 0.1634], ["Ga", 0.1667, 0.1667, 0.1634], ["Ga", 0.3333, 0.5, 0.1634], ["Ga", 0.5, 0.8333, 0.1634], ["Ga", 0.5, 0.3333, 0.1634], ["Ga", 0.6667, 0.6667, 0.1634], ["Ga", 0.8333, 1.0, 0.1634], ["Ga", 0.6667, 0.1667, 0.1634], ["Ga", 0.8333, 0.5, 0.1634], ["Ga", 0.0, 0.8333, 0.1634], ["Ga", 1.0, 0.3333, 0.1634], ["N", 0.0, 0.5, 0.1768], ["N", 0.1667, 0.8333, 0.1768], ["N", 0.0, 0.0, 0.1768], ["N", 0.1667, 0.3333, 0.1768], ["N", 0.3333, 0.6667, 0.1768], ["N", 0.3333, 0.1667, 0.1768], ["N", 0.5, 0.5, 0.1768], ["N", 0.6667, 0.8333, 0.1768], ["N", 0.5, 0.0, 0.1768], ["N", 0.6667, 0.3333, 0.1768], ["N", 0.8333, 0.6667, 0.1768], ["N", 0.8333, 0.1667, 0.1768], ["Ga", 0.0, 0.5, 0.2178], ["Ga", 0.1667, 0.8333, 0.2178], ["Ga", 0.0, 0.0, 0.2178], ["Ga", 0.1667, 0.3333, 0.2178], ["Ga", 0.3333, 0.6667, 0.2178], ["Ga", 0.3333, 0.1667, 0.2178], ["Ga", 0.5, 0.5, 0.2178], ["Ga", 0.6667, 0.8333, 0.2178], ["Ga", 0.5, 0.0, 0.2178], ["Ga", 0.6667, 0.3333, 0.2178], ["Ga", 0.8333, 0.6667, 0.2178], ["Ga", 0.8333, 0.1667, 0.2178], ["N", 0.1667, 0.6667, 0.2312], ["N", 0.3333, 1.0, 0.2312], ["N", 0.1667, 0.1667, 0.2312], ["N", 0.3333, 0.5, 0.2312], ["N", 0.5, 0.8333, 0.2312], ["N", 0.5, 0.3333, 0.2312], ["N", 0.6667, 0.6667, 0.2312], ["N", 0.8333, 1.0, 0.2312], ["N", 0.6667, 0.1667, 0.2312], ["N", 0.8333, 0.5, 0.2312], ["N", 0.0, 0.8333, 0.2312], ["N", 1.0, 0.3333, 0.2312], ["H", 0.3333, 1.0, 0.2526], ["H", 0.1667, 0.1667, 0.2526], ["H", 0.3333, 0.5, 0.2526], ["H", 0.5, 0.8333, 0.2526], ["H", 0.6667, 0.6667, 0.2526], ["H", 0.6667, 0.1667, 0.2526], ["H", 0.8333, 0.5, 0.2526], ["H", 0.0, 0.8333, 0.2526], ["H", 1.0, 0.3333, 0.2526], ["O", 0.7935, 0.1618, 0.8405], ["O", 0.9215, 0.8851, 0.9112], ["O", 0.5668, 0.6259, 0.6713], ["O", 0.4154, 0.7891, 0.6527], ["Sm", 0.0225, 0.3431, 0.7685], ["O", 0.9667, 0.619, 0.8423], ["Si", 0.5912, 0.6425, 0.7063], ["Si", 0.2519, 0.7156, 0.6442], ["O", 0.7447, 0.5489, 0.7581], ["O", 0.6528, 0.7859, 0.9616], ["O", 0.3559, 0.0229, 0.9136], ["O", 0.6656, 0.8445, 0.6293], ["O", 0.0817, 0.7599, 0.8905], ["O", 0.1164, 0.2526, 0.8002], ["Si", 0.7785, 0.7765, 0.8977], ["O", 0.4638, 0.078, 0.8387], ["Si", 0.2479, 0.9943, 0.6445], ["Si", 0.0157, 0.9981, 0.6788], ["O", 0.6719, 0.2288, 0.67], ["O", 0.2262, 0.8433, 0.6285], ["O", 0.3294, 0.8205, 0.8105], ["O", 0.5557, 0.2949, 0.7699], ["O", 0.8238, 0.7452, 0.8101], ["Si", 0.125, 0.1342, 0.783], ["Sm", 0.4656, 0.2557, 0.9194], ["O", 0.9772, 0.3927, 0.8098], ["O", 0.8125, 0.6655, 0.962], ["Si", 0.6666, 0.6532, 0.951], ["Si", 0.6951, 0.3851, 0.7511], ["Sm", 0.4259, 0.8668, 0.7609], ["O", 0.4421, 0.6832, 0.7619], ["O", 0.14, 0.6485, 0.6682], ["O", 0.8803, 0.1918, 0.6273], ["Si", 0.8357, 0.6853, 0.7389], ["O", 0.1546, 0.3205, 0.6255], ["O", 0.528, 0.0274, 0.9639], ["Si", 0.3888, 0.5236, 0.7546], ["O", 0.0945, 0.5902, 0.7708], ["O", 0.4885, 0.4756, 0.6243], ["Si", 0.421, 0.2979, 0.7847], ["Sm", 0.0294, 0.2679, 0.8424], ["O", 0.488, 0.854, 0.9211], ["O", 0.1655, 0.1881, 0.8605], ["O", 0.7414, 0.6504, 0.7099], ["O", 0.2259, 0.4964, 0.8425], ["O", 0.067, 0.5227, 0.7172], ["O", 0.4078, 0.6846, 0.8757], ["O", 0.8554, 0.8721, 0.6711], ["Si", 0.4726, 0.9606, 0.8194], ["O", 0.5629, 0.9975, 0.7261], ["O", 0.4975, 0.5507, 0.8441], ["O", 0.1236, 0.9533, 0.6656], ["O", 0.4013, 0.0668, 0.6582], ["Sm", 0.6921, 0.5713, 0.8354], ["O", 0.8109, 0.189, 0.9609], ["Si", 0.1851, 0.2712, 0.8892], ["O", 0.2494, 0.7906, 0.7333], ["Sm", 0.1339, 0.6115, 0.8196], ["Sm", 0.7396, 0.2554, 0.8042], ["O", 0.6535, 0.3528, 0.8324], ["O", 0.665, 0.9802, 0.6756], ["O", 0.0485, 0.2854, 0.8897], ["Si", 0.713, 0.3783, 0.6854], ["O", 0.0243, 0.121, 0.7556], ["O", 0.2248, 0.4268, 0.7499], ["O", 0.0315, 0.1368, 0.6646], ["Si", 0.9279, 0.9912, 0.7359], ["O", 0.4674, 0.5216, 0.7237], ["O", 0.3296, 0.4232, 0.8876], ["O", 0.8555, 0.8353, 0.7488], ["O", 0.5665, 0.2472, 0.6198], ["O", 0.1506, 0.8026, 0.9607], ["O", 0.0555, 0.9794, 0.7956], ["O", 0.6196, 0.1512, 0.9181], ["O", 0.0402, 0.8819, 0.8457], ["O", 0.2143, 0.194, 0.9173], ["O", 0.5324, 0.0487, 0.7901], ["O", 0.5997, 0.7886, 0.7113], ["O", 0.7974, 0.0916, 0.7903], ["Si", 0.4941, 0.237, 0.8431], ["O", 0.8183, 0.696, 0.8723], ["Si", 0.1046, 0.6563, 0.7403], ["O", 0.5304, 0.5054, 0.961], ["O", 0.0351, 0.9985, 0.7114], ["Si", 0.8028, 0.8242, 0.6403], ["Si", 0.1827, 0.1903, 0.9515], ["O", 0.0337, 0.3759, 0.6683], ["Si", 0.9876, 0.7395, 0.8642], ["O", 0.2779, 0.1776, 0.7701], ["Si", 0.7587, 0.0249, 0.8218], ["Si", 0.5589, 0.1542, 0.6461], ["Si", 0.5772, 0.9029, 0.6491], ["Si", 0.5984, 0.5362, 0.6492], ["O", 0.6257, 0.4265, 0.6652], ["O", 0.9813, 0.6935, 0.7318], ["O", 0.8756, 0.985, 0.8319], ["O", 0.8074, 0.341, 0.7597], ["Si", 0.6616, 0.1673, 0.9516], ["O", 0.5721, 0.0239, 0.6282], ["O", 0.8222, 0.0307, 0.72], ["O", 0.2374, 0.0807, 0.6189], ["O", 0.167, 0.3192, 0.962], ["O", 0.2295, 0.6081, 0.6196], ["O", 0.6676, 0.6443, 0.9171], ["Sm", 0.1137, 0.8934, 0.9251], ["Si", 0.3658, 0.535, 0.8613], ["Si", 0.5301, 0.8237, 0.8892], ["O", 0.8759, 0.4825, 0.6791], ["O", 0.0564, 0.0364, 0.9605], ["Si", 0.9459, 0.8928, 0.8209], ["O", 0.7515, 0.659, 0.6322], ["O", 0.5199, 0.9595, 0.8776], ["Si", 0.4838, 0.993, 0.9093], ["O", 0.6642, 0.3587, 0.717], ["O", 0.5917, 0.9126, 0.826], ["O", 0.6814, 0.8364, 0.8846], ["O", 0.3282, 0.1953, 0.9618], ["O", 0.9244, 0.9097, 0.6188], ["Si", 0.0233, 0.2574, 0.6467], ["O", 0.6453, 0.3039, 0.9598], ["Si", 0.6592, 0.9543, 0.7107], ["O", 0.4464, 0.4516, 0.7773], ["O", 0.4072, 0.264, 0.8178], ["O", 0.4787, 0.2696, 0.8752], ["Si", 0.0301, 0.503, 0.6848]]}, "structure_after_r2scan": {"lattice_angstrom": [[9.567, 5.524, 0.0], [-9.567, 5.524, 0.0], [0.0, 0.0, 47.694]], "sites_fractional": [["Ga", 0.0032, 0.5041, 0.5875], ["Ga", 0.1773, 0.8367, 0.5866], ["Ga", 0.0058, 0.9962, 0.5884], ["Ga", 0.1673, 0.3352, 0.5889], ["Ga", 0.3263, 0.6588, 0.5864], ["Ga", 0.329, 0.164, 0.5881], ["Ga", 0.4959, 0.4957, 0.5885], ["Ga", 0.6692, 0.837, 0.5868], ["Ga", 0.511, 0.0063, 0.5875], ["Ga", 0.6561, 0.3262, 0.5879], ["Ga", 0.8395, 0.6826, 0.5881], ["Ga", 0.8441, 0.1725, 0.5898], ["N", 0.166, 0.6691, 0.5728], ["N", 0.3441, 0.0026, 0.5748], ["N", 0.1638, 0.1681, 0.5741], ["N", 0.3336, 0.4984, 0.5741], ["N", 0.4986, 0.8319, 0.5763], ["N", 0.4942, 0.3313, 0.5737], ["N", 0.6654, 0.6675, 0.5757], ["N", 0.8366, 0.0022, 0.5752], ["N", 0.6764, 0.1693, 0.5749], ["N", 0.8281, 0.5029, 0.5784], ["N", 0.0122, 0.8347, 0.5733], ["N", 0.0028, 0.3392, 0.5744], ["Ga", 0.166, 0.667, 0.5327], ["Ga", 0.3349, 0.0008, 0.5336], ["Ga", 0.166, 0.1672, 0.5338], ["Ga", 0.3328, 0.4986, 0.5337], ["Ga", 0.4994, 0.8331, 0.5339], ["Ga", 0.4985, 0.333, 0.5335], ["Ga", 0.6658, 0.6659, 0.534], ["Ga", 0.8347, 0.0015, 0.5341], ["Ga", 0.6689, 0.1672, 0.5339], ["Ga", 0.8323, 0.5002, 0.5346], ["Ga", 0.0018, 0.834, 0.533], ["Ga", 0.0005, 0.3336, 0.5339], ["N", 0.0, 0.5, 0.5204], ["N", 0.1667, 0.8333, 0.5204], ["N", 0.0, 0.0, 0.5204], ["N", 0.1667, 0.3333, 0.5204], ["N", 0.3333, 0.6667, 0.5204], ["N", 0.3333, 0.1667, 0.5204], ["N", 0.5, 0.5, 0.5204], ["N", 0.6667, 0.8333, 0.5204], ["N", 0.5, 0.0, 0.5204], ["N", 0.6667, 0.3333, 0.5204], ["N", 0.8333, 0.6667, 0.5204], ["N", 0.8333, 0.1667, 0.5204], ["Ga", 0.0, 0.5, 0.4794], ["Ga", 0.1667, 0.8333, 0.4794], ["Ga", 0.0, 0.0, 0.4794], ["Ga", 0.1667, 0.3333, 0.4794], ["Ga", 0.3333, 0.6667, 0.4794], ["Ga", 0.3333, 0.1667, 0.4794], ["Ga", 0.5, 0.5, 0.4794], ["Ga", 0.6667, 0.8333, 0.4794], ["Ga", 0.5, 0.0, 0.4794], ["Ga", 0.6667, 0.3333, 0.4794], ["Ga", 0.8333, 0.6667, 0.4794], ["Ga", 0.8333, 0.1667, 0.4794], ["N", 0.1667, 0.6667, 0.466], ["N", 0.3333, 1.0, 0.466], ["N", 0.1667, 0.1667, 0.466], ["N", 0.3333, 0.5, 0.466], ["N", 0.5, 0.8333, 0.466], ["N", 0.5, 0.3333, 0.466], ["N", 0.6667, 0.6667, 0.466], ["N", 0.8333, 1.0, 0.466], ["N", 0.6667, 0.1667, 0.466], ["N", 0.8333, 0.5, 0.466], ["N", 0.0, 0.8333, 0.466], ["N", 1.0, 0.3333, 0.466], ["Ga", 0.1667, 0.6667, 0.4249], ["Ga", 0.3333, 1.0, 0.4249], ["Ga", 0.1667, 0.1667, 0.4249], ["Ga", 0.3333, 0.5, 0.4249], ["Ga", 0.5, 0.8333, 0.4249], ["Ga", 0.5, 0.3333, 0.4249], ["Ga", 0.6667, 0.6667, 0.4249], ["Ga", 0.8333, 1.0, 0.4249], ["Ga", 0.6667, 0.1667, 0.4249], ["Ga", 0.8333, 0.5, 0.4249], ["Ga", 0.0, 0.8333, 0.4249], ["Ga", 1.0, 0.3333, 0.4249], ["N", 0.0, 0.5, 0.4115], ["N", 0.1667, 0.8333, 0.4115], ["N", 0.0, 0.0, 0.4115], ["N", 0.1667, 0.3333, 0.4115], ["N", 0.3333, 0.6667, 0.4115], ["N", 0.3333, 0.1667, 0.4115], ["N", 0.5, 0.5, 0.4115], ["N", 0.6667, 0.8333, 0.4115], ["N", 0.5, 0.0, 0.4115], ["N", 0.6667, 0.3333, 0.4115], ["N", 0.8333, 0.6667, 0.4115], ["N", 0.8333, 0.1667, 0.4115], ["Ga", 0.0, 0.5, 0.3705], ["Ga", 0.1667, 0.8333, 0.3705], ["Ga", 0.0, 0.0, 0.3705], ["Ga", 0.1667, 0.3333, 0.3705], ["Ga", 0.3333, 0.6667, 0.3705], ["Ga", 0.3333, 0.1667, 0.3705], ["Ga", 0.5, 0.5, 0.3705], ["Ga", 0.6667, 0.8333, 0.3705], ["Ga", 0.5, 0.0, 0.3705], ["Ga", 0.6667, 0.3333, 0.3705], ["Ga", 0.8333, 0.6667, 0.3705], ["Ga", 0.8333, 0.1667, 0.3705], ["N", 0.1667, 0.6667, 0.357], ["N", 0.3333, 1.0, 0.357], ["N", 0.1667, 0.1667, 0.357], ["N", 0.3333, 0.5, 0.357], ["N", 0.5, 0.8333, 0.357], ["N", 0.5, 0.3333, 0.357], ["N", 0.6667, 0.6667, 0.357], ["N", 0.8333, 1.0, 0.357], ["N", 0.6667, 0.1667, 0.357], ["N", 0.8333, 0.5, 0.357], ["N", 0.0, 0.8333, 0.357], ["N", 1.0, 0.3333, 0.357], ["H", 0.3333, 1.0, 0.3357], ["H", 0.1667, 0.1667, 0.3357], ["H", 0.3333, 0.5, 0.3357], ["H", 0.5, 0.8333, 0.3357], ["H", 0.6667, 0.6667, 0.3357], ["H", 0.6667, 0.1667, 0.3357], ["H", 0.8333, 0.5, 0.3357], ["H", 0.0, 0.8333, 0.3357], ["H", 1.0, 0.3333, 0.3357], ["Ga", 0.9994, 0.5004, 0.0048], ["Ga", 0.1631, 0.8329, 0.9968], ["Ga", 0.002, 0.9997, 0.9992], ["Ga", 0.1651, 0.3308, 0.0005], ["Ga", 0.3359, 0.6678, 0.0054], ["Ga", 0.3331, 0.1668, 0.0011], ["Ga", 0.5025, 0.4971, 0.9996], ["Ga", 0.6656, 0.8271, 0.9983], ["Ga", 0.5001, 0.003, 0.0016], ["Ga", 0.6633, 0.3319, 0.9994], ["Ga", 0.8334, 0.6695, 0.9993], ["Ga", 0.829, 0.166, 0.9987], ["N", 0.1678, 0.6661, 0.0136], ["N", 0.3291, 0.997, 0.0132], ["N", 0.1657, 0.1664, 0.0149], ["N", 0.334, 0.4991, 0.0128], ["N", 0.5019, 0.8343, 0.0133], ["N", 0.5, 0.332, 0.0142], ["N", 0.6652, 0.6638, 0.0148], ["N", 0.8321, 0.9992, 0.0115], ["N", 0.6682, 0.17, 0.0151], ["N", 0.8326, 0.5, 0.0127], ["N", 0.9989, 0.8334, 0.0134], ["N", 0.9987, 0.3326, 0.0131], ["Ga", 0.1668, 0.6683, 0.0552], ["Ga", 0.3321, 0.9996, 0.0539], ["Ga", 0.1663, 0.1656, 0.0547], ["Ga", 0.334, 0.4985, 0.0545], ["Ga", 0.5025, 0.8352, 0.0547], ["Ga", 0.5001, 0.333, 0.0544], ["Ga", 0.6667, 0.6665, 0.0544], ["Ga", 0.8334, 0.9996, 0.0531], ["Ga", 0.6674, 0.1679, 0.0547], ["Ga", 0.8312, 0.5001, 0.0543], ["Ga", 0.9997, 0.8337, 0.0537], ["Ga", 0.9993, 0.3316, 0.0545], ["N", 0.0, 0.5, 0.0679], ["N", 0.1667, 0.8333, 0.0679], ["N", 0.0, 0.0, 0.0679], ["N", 0.1667, 0.3333, 0.0679], ["N", 0.3333, 0.6667, 0.0679], ["N", 0.3333, 0.1667, 0.0679], ["N", 0.5, 0.5, 0.0679], ["N", 0.6667, 0.8333, 0.0679], ["N", 0.5, 0.0, 0.0679], ["N", 0.6667, 0.3333, 0.0679], ["N", 0.8333, 0.6667, 0.0679], ["N", 0.8333, 0.1667, 0.0679], ["Ga", 0.0, 0.5, 0.1089], ["Ga", 0.1667, 0.8333, 0.1089], ["Ga", 0.0, 0.0, 0.1089], ["Ga", 0.1667, 0.3333, 0.1089], ["Ga", 0.3333, 0.6667, 0.1089], ["Ga", 0.3333, 0.1667, 0.1089], ["Ga", 0.5, 0.5, 0.1089], ["Ga", 0.6667, 0.8333, 0.1089], ["Ga", 0.5, 0.0, 0.1089], ["Ga", 0.6667, 0.3333, 0.1089], ["Ga", 0.8333, 0.6667, 0.1089], ["Ga", 0.8333, 0.1667, 0.1089], ["N", 0.1667, 0.6667, 0.1223], ["N", 0.3333, 1.0, 0.1223], ["N", 0.1667, 0.1667, 0.1223], ["N", 0.3333, 0.5, 0.1223], ["N", 0.5, 0.8333, 0.1223], ["N", 0.5, 0.3333, 0.1223], ["N", 0.6667, 0.6667, 0.1223], ["N", 0.8333, 1.0, 0.1223], ["N", 0.6667, 0.1667, 0.1223], ["N", 0.8333, 0.5, 0.1223], ["N", 0.0, 0.8333, 0.1223], ["N", 1.0, 0.3333, 0.1223], ["Ga", 0.1667, 0.6667, 0.1634], ["Ga", 0.3333, 1.0, 0.1634], ["Ga", 0.1667, 0.1667, 0.1634], ["Ga", 0.3333, 0.5, 0.1634], ["Ga", 0.5, 0.8333, 0.1634], ["Ga", 0.5, 0.3333, 0.1634], ["Ga", 0.6667, 0.6667, 0.1634], ["Ga", 0.8333, 1.0, 0.1634], ["Ga", 0.6667, 0.1667, 0.1634], ["Ga", 0.8333, 0.5, 0.1634], ["Ga", 0.0, 0.8333, 0.1634], ["Ga", 1.0, 0.3333, 0.1634], ["N", 0.0, 0.5, 0.1768], ["N", 0.1667, 0.8333, 0.1768], ["N", 0.0, 0.0, 0.1768], ["N", 0.1667, 0.3333, 0.1768], ["N", 0.3333, 0.6667, 0.1768], ["N", 0.3333, 0.1667, 0.1768], ["N", 0.5, 0.5, 0.1768], ["N", 0.6667, 0.8333, 0.1768], ["N", 0.5, 0.0, 0.1768], ["N", 0.6667, 0.3333, 0.1768], ["N", 0.8333, 0.6667, 0.1768], ["N", 0.8333, 0.1667, 0.1768], ["Ga", 0.0, 0.5, 0.2178], ["Ga", 0.1667, 0.8333, 0.2178], ["Ga", 0.0, 0.0, 0.2178], ["Ga", 0.1667, 0.3333, 0.2178], ["Ga", 0.3333, 0.6667, 0.2178], ["Ga", 0.3333, 0.1667, 0.2178], ["Ga", 0.5, 0.5, 0.2178], ["Ga", 0.6667, 0.8333, 0.2178], ["Ga", 0.5, 0.0, 0.2178], ["Ga", 0.6667, 0.3333, 0.2178], ["Ga", 0.8333, 0.6667, 0.2178], ["Ga", 0.8333, 0.1667, 0.2178], ["N", 0.1667, 0.6667, 0.2312], ["N", 0.3333, 1.0, 0.2312], ["N", 0.1667, 0.1667, 0.2312], ["N", 0.3333, 0.5, 0.2312], ["N", 0.5, 0.8333, 0.2312], ["N", 0.5, 0.3333, 0.2312], ["N", 0.6667, 0.6667, 0.2312], ["N", 0.8333, 1.0, 0.2312], ["N", 0.6667, 0.1667, 0.2312], ["N", 0.8333, 0.5, 0.2312], ["N", 0.0, 0.8333, 0.2312], ["N", 1.0, 0.3333, 0.2312], ["H", 0.3333, 1.0, 0.2526], ["H", 0.1667, 0.1667, 0.2526], ["H", 0.3333, 0.5, 0.2526], ["H", 0.5, 0.8333, 0.2526], ["H", 0.6667, 0.6667, 0.2526], ["H", 0.6667, 0.1667, 0.2526], ["H", 0.8333, 0.5, 0.2526], ["H", 0.0, 0.8333, 0.2526], ["H", 1.0, 0.3333, 0.2526], ["O", 0.7739, 0.1543, 0.8416], ["O", 0.8928, 0.8595, 0.9106], ["O", 0.5239, 0.5964, 0.6752], ["O", 0.4036, 0.7876, 0.6577], ["Sm", 0.0089, 0.3323, 0.7669], ["O", 0.9346, 0.6024, 0.8386], ["Si", 0.5751, 0.6337, 0.7084], ["Si", 0.2454, 0.7058, 0.6455], ["O", 0.7373, 0.548, 0.7579], ["O", 0.6402, 0.773, 0.962], ["O", 0.3495, 0.0238, 0.9155], ["O", 0.6491, 0.8322, 0.6307], ["O", 0.0354, 0.7204, 0.8892], ["O", 0.1115, 0.2467, 0.8011], ["Si", 0.7514, 0.7536, 0.8958], ["O", 0.4596, 0.0786, 0.8399], ["Si", 0.2292, 0.977, 0.6441], ["Si", 0.0047, 0.9879, 0.6782], ["O", 0.6503, 0.2124, 0.671], ["O", 0.2174, 0.8307, 0.6293], ["O", 0.3172, 0.8241, 0.8114], ["O", 0.5523, 0.3002, 0.7722], ["O", 0.8069, 0.7543, 0.8082], ["Si", 0.1194, 0.1289, 0.7838], ["Sm", 0.467, 0.273, 0.9211], ["O", 0.9674, 0.3851, 0.8092], ["O", 0.8036, 0.6585, 0.9622], ["Si", 0.6577, 0.6435, 0.9506], ["Si", 0.6851, 0.3836, 0.7509], ["Sm", 0.41, 0.8587, 0.7604], ["O", 0.4439, 0.6829, 0.7677], ["O", 0.1203, 0.6272, 0.6668], ["O", 0.8686, 0.1736, 0.6277], ["Si", 0.8275, 0.6798, 0.7373], ["O", 0.145, 0.3184, 0.6261], ["O", 0.5278, 0.0332, 0.965], ["Si", 0.3888, 0.5252, 0.759], ["O", 0.0867, 0.591, 0.7691], ["O", 0.4635, 0.4614, 0.6257], ["Si", 0.4133, 0.2944, 0.7864], ["Sm", 0.0131, 0.2585, 0.843], ["O", 0.4847, 0.8621, 0.9237], ["O", 0.1552, 0.1748, 0.8626], ["O", 0.729, 0.6467, 0.7092], ["O", 0.2005, 0.4921, 0.8473], ["O", 0.0469, 0.5037, 0.7165], ["O", 0.3759, 0.673, 0.8833], ["O", 0.8433, 0.8696, 0.6704], ["Si", 0.4626, 0.9619, 0.8191], ["O", 0.5617, 0.9995, 0.7271], ["O", 0.4725, 0.5591, 0.8479], ["O", 0.104, 0.9317, 0.6652], ["O", 0.382, 0.0625, 0.6578], ["Sm", 0.6422, 0.5628, 0.8263], ["O", 0.8083, 0.1878, 0.9615], ["Si", 0.1726, 0.2586, 0.8909], ["O", 0.2383, 0.7739, 0.7289], ["Sm", 0.1193, 0.6107, 0.8187], ["Sm", 0.7267, 0.2602, 0.8049], ["O", 0.6414, 0.3566, 0.8355], ["O", 0.6578, 0.972, 0.6766], ["O", 0.0304, 0.2619, 0.8928], ["Si", 0.6897, 0.3626, 0.6858], ["O", 0.0192, 0.11, 0.7563], ["O", 0.2271, 0.4282, 0.7535], ["O", 0.0301, 0.1286, 0.6636], ["Si", 0.9228, 0.9843, 0.7357], ["O", 0.4699, 0.5188, 0.7296], ["O", 0.3099, 0.4149, 0.8906], ["O", 0.8527, 0.8293, 0.7487], ["O", 0.554, 0.238, 0.6198], ["O", 0.1335, 0.7887, 0.9612], ["O", 0.0557, 0.9792, 0.7985], ["O", 0.6153, 0.1535, 0.9184], ["O", 0.011, 0.8654, 0.8473], ["O", 0.2046, 0.183, 0.9185], ["O", 0.5201, 0.0499, 0.7901], ["O", 0.586, 0.7814, 0.7137], ["O", 0.7929, 0.092, 0.7911], ["Si", 0.4841, 0.2345, 0.8448], ["O", 0.7794, 0.6725, 0.8693], ["Si", 0.0926, 0.6455, 0.7376], ["O", 0.524, 0.4948, 0.9617], ["O", 0.0286, 0.9936, 0.7108], ["Si", 0.7786, 0.7995, 0.6415], ["Si", 0.1727, 0.1796, 0.9521], ["O", 0.01, 0.3539, 0.6694], ["Si", 0.9469, 0.7115, 0.8621], ["O", 0.2742, 0.1764, 0.7711], ["Si", 0.7452, 0.0216, 0.8219], ["Si", 0.541, 0.1439, 0.6462], ["Si", 0.5648, 0.8948, 0.6507], ["Si", 0.5643, 0.5153, 0.6524], ["O", 0.5892, 0.4007, 0.6675], ["O", 0.9697, 0.6835, 0.7294], ["O", 0.865, 0.9861, 0.8333], ["O", 0.7979, 0.3413, 0.7591], ["Si", 0.6607, 0.1694, 0.9516], ["O", 0.5564, 0.013, 0.6296], ["O", 0.815, 0.0236, 0.721], ["O", 0.2098, 0.0559, 0.6177], ["O", 0.1566, 0.3083, 0.9628], ["O", 0.2452, 0.6089, 0.6209], ["O", 0.6481, 0.6229, 0.917], ["Sm", 0.0972, 0.875, 0.9223], ["Si", 0.34, 0.5329, 0.8656], ["Si", 0.5102, 0.8166, 0.8918], ["O", 0.8533, 0.4663, 0.679], ["O", 0.0473, 0.0265, 0.9615], ["Si", 0.9322, 0.8918, 0.8214], ["O", 0.7183, 0.6337, 0.639], ["O", 0.5037, 0.9514, 0.8786], ["Si", 0.477, 0.9961, 0.9099], ["O", 0.6449, 0.349, 0.7177], ["O", 0.5786, 0.9094, 0.8258], ["O", 0.6557, 0.8203, 0.8861], ["O", 0.3202, 0.1914, 0.9633], ["O", 0.889, 0.8532, 0.6159], ["Si", 0.0121, 0.2462, 0.6465], ["O", 0.6482, 0.3072, 0.9609], ["Si", 0.6518, 0.9488, 0.7116], ["O", 0.4462, 0.4549, 0.7832], ["O", 0.3969, 0.2619, 0.8196], ["O", 0.4578, 0.2621, 0.8764], ["Si", 0.0081, 0.4852, 0.6839]]}, "definitions": "The barrier for holes is the channel's valence edge less the insulator's, and that for electrons is the insulator's conduction edge less the channel's. By our own rule, the glass's valence edge passes over one filled level for every 20 anions, which in oxides usually puts it 0.2 to 0.7 eV under the highest, and with nitrogen can put it further. Its conduction edge passes over up to as many empty levels that are spread over fewer than ten atoms.", "run_times": ["r²SCAN and HSE06 on the channel's crystal in our DFT code (4 atoms): 11 s on 16 vCPUs (Intel Xeon).", "melt, quench and vibrations of the glass with PET-MAD, 6 runs (116 atoms): 2,537 to 2,732 s each on 4 vCPUs (AMD EPYC).", "r²SCAN relaxation of the glass in our DFT code, 6 runs (116 atoms): 136 to 487 s each on 16 vCPUs (AMD EPYC, Intel Xeon).", "levels of the glass in our DFT code, once with HSE06 and twice with dielectric-dependent PBE0, 6 runs (116 atoms): 236 to 790 s each on 16 vCPUs (AMD EPYC, Intel Xeon).", "melt and quench of the insulator on the channel with PET-MAD, 10 runs (293 atoms): 911 to 1,542 s each on 16 vCPUs (AMD EPYC, Intel Xeon).", "r²SCAN relaxation of the stack in our DFT code, 10 runs (383 atoms): 429 to 1,152 s each on 16 vCPUs (AMD EPYC, Intel Xeon)."]}